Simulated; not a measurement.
{"formula": "RbCl", "space_group": "Fm-3m", "property": "relaxed structure and ground state", "method": {"name": "RPBE", "program": "dft", "in_general": "The crystal is relaxed with density functional theory in a plane-wave PAW code, using RPBE, a GGA functional, with spin. DFT starts from a learned potential's guess (PET-MAD or PET-OMat) where that lies near the starting structure, and from the starting structure too where the guess goes far. A few collinear magnetic orders are tried wherever a moment survives, and the relaxation keeps the starting symmetry unless such an order lowers it. All this is at 0 K, for perfectly ordered crystals, without zero-point energy, spin–orbit coupling, a Hubbard U or long-range dispersion forces."}, "structure": {"cell": {"a": 6.915}, "sites": [["Rb", "4a", 0, 0, 0], ["Cl", "4b", 0.5, 0.5, 0.5]], "relaxed_in": "RPBE", "starting_structure": "a measured one from the Crystallography Open Database", "before_relaxation": {"space_group": "Fm-3m", "cell": {"a": 6.579}, "sites": [["Rb", "4a", 0, 0, 0], ["Cl", "4b", 0.5, 0.5, 0.5]]}}, "values": {"volume_Å3_per_atom": 41.33, "density_g_per_cm3": 2.43, "formation_energy_eV_per_atom": -1.943, "band_gap_eV": 4.86, "least_direct_gap_eV": 4.86, "magnetic_order": "none"}, "measured": ["Measured at an unlisted temperature: a = 6.579 Å (source paper unknown; COD 9009736). That cell is probably in the old kX units, and so may be 0.2% too short. The relaxed volume is 16.1% larger."], "notes_on_the_results": {"notes": ["Relaxed RbCl: space group Fm-3m, 2 atoms in the primitive cell, 41.33 Å³ per atom, 2.43 g/cm³", "Neighbours: Rb has 6 Cl at 3.46 Å [RbCl₆ octahedron]. Cl has 6 Rb at 3.46 Å.", "Formation energy: −1.943 eV per atom, from bcc Rb (space group Im-3m) and Cl₂ molecules.", "Magnetism: no moments survive from a start with parallel spins.", "Band gap (RPBE): 4.86 eV, direct, at Γ."]}, "run_times": {"this_calculation": ["RPBE single point (2 atoms, 5×5×5 k-mesh, spin-polarised): 1 s on 4 vCPUs (Intel Xeon).", "RPBE relaxation, 2 runs (2 atoms): 2 s (5×5×5 k-mesh, 5 steps) and 2 s (8×8×8 k-mesh, 2 steps) on 4 vCPUs (Intel Xeon).", "RPBE single point with band energies, 2 runs (2 atoms, 5×5×5 k-mesh): 1 s (bands at 47 k-points) and 2 s (bands at 2 k-points) on 4 vCPUs (Intel Xeon).", "Together these used 32 vCPU-seconds."]}}